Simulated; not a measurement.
{"formula": "BaB2Se4", "space_group": "Cccm", "property": "point defect", "of": {"defect": "interstitial H"}, "method": {"name": "r²SCAN+rVV10 supercell at one k-point, searched from several starting structures in PBEsol, corrected for its size, and set against HSE06's band edges", "program": "VASP 6.6.1, with our DFT code for the band edges and the permittivity, and pydefect 0.10.1 for the correction", "known_error": "Hydrogen's levels were 0.07 eV from measured ones on average in eight semiconductors; formation energies were 0.5 eV off for Schottky and Frenkel pairs, nearly all in halides, and a like calculation of neutral oxygen vacancies was 0.8 eV off."}, "notes": ["Charges from +1 to −1 were calculated, in a supercell of 56 atoms whose images lie 11.1 Å apart. There, at one mean-value k-point, away from Γ, VASP relaxed twelve defect structures with PBEsol, and then, with r²SCAN+rVV10, the best at each charge that the defect held. A relaxation stops, often at its first step in the second functional, once it is predicted to gain under 4 meV more in the first or 8 meV in the second, and that gain is counted. One that runs out of steps may have up to 50 meV left. The size correction (after Kumagai and Oba) uses a static permittivity of 7.5 to 9.9 by axis.", "H₂ is taken as no richer than at 1000 K and 1 bar, and all else is at 0 K.", "The remaining notes are on the crystal's structure and ground state.", "The crystal lies 16 meV per atom above another structure of this formula, one built by analogy with a form of BaB₂S₄, in space group Cc.", "The gap in r²SCAN+rVV10 is typically 20 to 30% too narrow, by our tests."], "caution": "Some of these results are doubtful; see the notes after them.", "structure": {"cell": {"a": 5.542, "b": 11.079, "c": 11.089}, "sites": [["Ba", "4a", 0, 0, 0.25], ["B", "8l", 0.0002, 0.2517, 0], ["Se", "8k", 0.25, 0.25, 0.1393], ["Se", "8l", 0.2495, 0.8894, 0]], "relaxed_in": "r²SCAN+rVV10", "starting_structure": "a calculated one, made by putting other elements into a structure from the Materials Project or the Crystallography Open Database and relaxing it with the learned potential PET-OMat"}, "values": {"host_band_gap_eV": 2.54, "stable_charges": [1, 0, -1], "transition_levels": [{"charges": "+1/0", "above_valence_band_eV": 1.08, "below_conduction_band_eV": 1.46}, {"charges": "0/-1", "above_valence_band_eV": 1.17, "below_conduction_band_eV": 1.37}], "formation_energy_with_fermi_level_at_valence_band_top_eV": {"+1": 0.8, "0": 1.88, "-1": 3.05}, "formation_energy_with_fermi_level_in_mid_gap_eV": 1.78, "growth_for_these_energies": {"favours_the_defect": "most", "chemical_potentials_from_elements_at_0_K_eV": {"H": -0.71}, "in_equilibrium_with": ["H₂ gas at 1000 K and 1 bar"]}, "unpaired_electrons": {"+1": 0, "0": 1, "-1": 0}, "capture_of_a_carrier": {"charge_before": 0, "captures": "electron", "zero_phonon_line_eV": 1.37, "relaxation_energy_eV": 0.7, "mean_phonon_energy_meV": null, "huang_rhys_factor": null, "classical_barrier_to_nonradiative_capture_eV": null, "emission_peak_if_radiative_eV": null, "emission_width_at_300_K_eV": null}}, "ground_state": {"method": "r²SCAN+rVV10", "program": "our DFT code", "energy_above_hull_meV_per_atom": 16, "magnetic_order": "none"}, "notes_on_the_results": {"notes": ["Aligned by the mean electrostatic potential, HSE06's valence-band top lies 0.30 eV below r²SCAN+rVV10's, and its conduction-band bottom 0.36 eV above r²SCAN+rVV10's, whose gap is 1.87 eV with the supercell's settings. Unless it is said below, a deep level stays put while those edges move, so its depth changes by that edge's shift.", "At a charge of +1, it has 1 Se at 1.49 Å. At a charge of 0, with one unpaired electron and 47% of the atoms' spin on one Se, it has 1 B at 1.25 Å, and one Se atom has moved 0.8 Å away from it. At a charge of −1, it has 1 B at 1.19 Å, and one B atom has moved 1.0 Å towards it.", "At a charge of 0 the defect can capture an electron from the conduction-band bottom, which frees 1.37 eV. The atoms then rearrange, by 10.2 amu^½ Å in mass-weighted distance, and give 0.70 eV to phonons, so the emission peaks at 0.68 eV. Of that relaxation, 0.13 eV is the correction for the cell's size, mostly for the ions' polarisation beyond it. The motion and its forces are only those within the cell. An atom moves by 1.5 Å or more, so that distance is too long if a like site lies nearer. By the forces that set off that motion, the phonons' mean energy is 115 meV, and so the Huang–Rhys factor is 6.0. That makes the band 0.67 eV wide at half its height in the cold, and 0.68 eV at 300 K. The two states' parabolas cross 0.16 eV up, which is the classical barrier to capture without light. Any error in HSE06's gap passes into these energies. One pair of parabolas doesn't describe so long a move, so the phonons' energy, the Huang–Rhys factor and the barrier can't be trusted. By these energies so much of what the capture frees goes to phonons that it would hardly give light, so its peak and width are only for information. In our tests in GaN, this method's emission peaks were 0.15 to 0.9 eV too low.", "The charge 0 is stable by only 0.04 eV, which is within this method's error, so it may not be stable at all. Only its likeliest places were calculated, so a lower one may have been missed. Only the nearest neighbours are listed, so longer bonds may be left out. HSE06 often makes so wide a gap too narrow, by a few tenths of an eV or, in the widest, by over 2 eV, so levels may lie further from one edge or both than is given, and one just inside the true gap may be missed. The edges' error also passes into the formation energies of charged states, and of those with a shallow or localised carrier."]}, "run_times": {"this_property": ["Our DFT code, r²SCAN single point, 2 runs (14 atoms): 9 s (24 k-points) and 20 s (144 k-points) on 4 vCPUs (AMD EPYC).", "Our DFT code, r²SCAN single point with band energies (14 atoms, 24 k-points, bands at 56 k-points): 12 s on 16 vCPUs (AMD EPYC).", "Our DFT code, r²SCAN single point with band energies, 2 runs (14 atoms): 12 s (81 k-points, bands at 4 k-points) and 13 s (24 k-points, bands at 8 k-points) on 4 vCPUs.", "Our DFT code, HSE06 single point with band energies (14 atoms, 24 k-points, bands at 1 k-point): 96 s on 16 vCPUs (Intel Xeon).", "Our DFT code, r²SCAN DFPT Γ-point phonons, permittivity and Born charges with their ground state (14 atoms, 48 k-points, further k-points of its own for the field's response): 2.6 min on 16 vCPUs (Intel Xeon).", "pydefect, finite-size charge corrections, 14 runs: 2 to 3 s each on 4 vCPUs (AMD EPYC), summing to 30 s.", "Its runs, timed or not, include those on the perfect crystal, and any on an element, but not those behind its hull of competing phases."]}}